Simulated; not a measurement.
{"formula": "CsLaNb2O7", "space_group": "P4/mmm", "property": "relaxed structure and formation energy", "method": {"name": "r²SCAN", "program": "dft", "known_error": "On oxides and halides in our tests, it missed measured formation enthalpies by 0.07 eV per atom and volumes by 1% on average. Its competing phases and elements may have used any of our builds. Put on one zero, their energies agreed within 0.13 meV per atom in nine of ten, but about one magnetic run in fifty ended in another state."}, "notes": ["The hull is built from a list of measured and predicted phases of these elements, in the same method. Most of those were relaxed by a learned potential and then loosely by DFT, which in a few left the potential's cell as it was.", "In our tests the cohesive energies of 22 transition metals missed by 0.4 eV per atom on average, and a compound carries its elements' errors in proportion.", "A label such as O1 counts that element's sites, in the structure's order.", "The formation energy is relative to bcc Cs, double hcp La, bcc Nb and O₂ molecules.", "Our list of phases has no other structure of this formula, so none was compared.", "The gap in r²SCAN is typically 20 to 30% too narrow, by our tests."], "caution": "Some of these results are doubtful; see the notes after them.", "values": {"formation_energy_eV_per_atom": -3.1, "energy_above_hull_meV_per_atom": 10, "cohesive_energy_eV_per_atom": 6.5, "band_gap_eV": 2.08, "gap_is_direct": false, "least_direct_gap_eV": 2.34, "density_g_per_cm3": 5.47, "volume_Å3_per_atom": 15.72, "magnetic_order": "none", "dimensions_of_bonding": 3, "is_polar": false, "nearest_neighbours_Å": {"Nb–O": 1.77, "La–O": 2.69, "Cs–O": 3.21}, "neighbours": {"Cs": "8 O at 3.21 Å [CsO₈ cube]", "La": "12 O (8 at 2.69 and 4 at 2.76 Å) [LaO₁₂ cuboctahedron]", "Nb": "6 O (1 at 1.77, 4 at 2.00 and 1 at 2.27 Å) [NbO₆ octahedron, uneven bonds, angles 78 to 102°]", "O1": "2 Nb at 2.27 Å (180° apart) and 4 La at 2.76 Å", "O2": "1 Nb at 1.77 Å and 4 Cs at 3.21 Å", "O3": "2 Nb at 2.00 Å (156° apart) and 2 La at 2.69 Å"}, "shortest_distances_of_other_pairs_Å": {"La–Nb": 3.57, "Cs–Cs": 3.9, "La–La": 3.9, "Nb–Nb": 3.9}, "lowest_mixture_of_other_formulas": [{"formula": "LaNbO4", "space_group": "C2/c", "share_of_atoms": 0.545, "formation_energy_eV_per_atom": -3.424, "structure_is_from": "the Materials Project"}, {"formula": "CsNbO3", "space_group": "P2_1/c", "share_of_atoms": 0.455, "formation_energy_eV_per_atom": -2.732, "structure_is_from": "the Materials Project"}], "energy_above_that_mixture_meV_per_atom": 10}, "measured": ["Measured at 296 K: a = 3.908 Å and c = 11.160 Å (Kumada et al., Acta Crystallographica C, 1996; COD 2004917). The relaxed volume is 1.4% larger. In the measured cell, the relaxed fractional coordinates put every atom within 0.02 Å of its measured place.", "Measured: volume 15.49 Å³/atom (296 K, diffraction)."], "structure": {"cell": {"a": 3.902, "c": 11.356}, "sites": [["Cs", "1a", 0, 0, 0], ["La", "1b", 0, 0, 0.5], ["Nb", "2h", 0.5, 0.5, 0.3002], ["O", "1d", 0.5, 0.5, 0.5], ["O", "2h", 0.5, 0.5, 0.1441], ["O", "4i", 0, 0.5, 0.3372]], "relaxed_in": "r²SCAN", "before_relaxation": {"source": "a measured one from the Crystallography Open Database", "space_group": "P4/mmm", "cell": {"a": 3.908, "c": 11.16}, "sites": [["Cs", "1a", 0, 0, 0], ["La", "1b", 0, 0, 0.5], ["Nb", "2h", 0.5, 0.5, 0.2986], ["O", "1d", 0.5, 0.5, 0.5], ["O", "2h", 0.5, 0.5, 0.1431], ["O", "4i", 0, 0.5, 0.3366]]}}, "notes_on_the_results": {"notes": ["A learned potential took the relaxation's first steps, and DFT finished it. Its relaxation looked for no distortion of lower symmetry, except any that an order of spins or orbitals brings. A separate calculation of its harmonic phonons, in the same method, gave an imaginary mode. That may mean that the crystal would distort at 0 K. These values are for the structure as given.", "Through its 12 O, La shares faces with 4 La and 8 Nb, and corners with 4 La. Through its 6 O, Nb shares faces with 4 La, and corners with 5 Nb (Nb–O–Nb 156 to 180°). That count leaves out Cs.", "The relaxed crystal is itself among the listed phases, one from the Materials Project, and the Materials Project or the COD lists a sample in its space group.", "No moments survive from a start with parallel spins.", "The band gap is indirect, from M to Γ. The least direct gap lies at Γ."]}, "run_times": {"relaxation_and_ground_state": ["r²SCAN single point, 2 runs (11 atoms): 12 s (50 k-points, spin-polarised) and 13 s (256 k-points) on 4 vCPUs (AMD EPYC).", "r²SCAN relaxation (11 atoms, 50 k-points, 6 steps): 14 s on 4 vCPUs (AMD EPYC).", "r²SCAN single point with band energies, 2 runs (11 atoms, 50 k-points): 8 s (bands at 13 k-points) and 10 s (bands at 44 k-points) on 4 vCPUs (AMD EPYC).", "Together these used 3.8 vCPU-minutes."]}}